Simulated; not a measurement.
{"formula": "BaCa2Te3", "space_group": "P-3m1", "property": "surface energy and band edges", "of": {"face": "(1 0 -1 1)", "termination": "half a plane of Ba, with Te at 0.54 Å beneath it as cut"}, "method": {"name": "r²SCAN+rVV10 on a slab, with HSE06 for the band edges that are marked so", "program": "dft", "known_error": "In our tests on ten faces, ionisation energies were on average 0.4 eV off in HSE06 and 0.8 in r²SCAN, and up to 1.1 and 1.7 too low (MgO), and seven faces' affinities 0.3 and 0.4 eV off on average, and up to 0.9 and 1.2; the surface energy is untested."}, "notes": ["The cut leaves half of one plane on each side, and a face that ends in a whole plane can have very different values.", "The cut breaks 7.1 Ca–Te (3.21 to 3.22 Å) and 5.3 Ba–Te (3.44 Å) bonds per nm², for the two new faces together.", "The slab is bare and stoichiometric. A learned potential (PET-OMat) chose its cut and starting positions, from which r²SCAN+rVV10 relaxed it, with its middle held. A reconstruction may have been missed.", "The remaining notes are on the crystal's structure and ground state.", "The gap in r²SCAN+rVV10 is typically 20 to 30% too narrow, by our tests.", "With spin–orbit coupling a gap in r²SCAN+rVV10 is usually too narrow, so it needn't be nearer the real one than the gap without."], "structure": {"cell": {"a": 4.638, "c": 11.419}, "sites": [["Ba", "1a", 0, 0, 0], ["Ca", "2d", "1/3", "2/3", 0.3439], ["Te", "1b", 0, 0, 0.5], ["Te", "2d", "1/3", "2/3", 0.8104]], "relaxed_in": "r²SCAN+rVV10", "starting_structure": "a calculated one from the Alexandria database", "slab": {"atoms": 72, "thickness_A": 22.7, "surface_cell": {"a": 9.28, "b": 12.33, "gamma": 79.2}}}, "values": {"surface_energy_J_per_m2": 0.59, "ionisation_energy_eV": 4.16, "electron_affinity_eV": 2.43, "ionisation_energy_hse06_eV": 4.35, "electron_affinity_hse06_eV": 2.23, "gap_at_face_eV": 1.73, "tensile_surface_stress_averaged_over_directions_N_per_m": 0.5, "outer_atoms_move_out_from_slab_middle_A": {"Ba": 0.16}}, "ground_state": {"method": "r²SCAN+rVV10", "program": "dft", "energy_above_hull_meV_per_atom": 25, "magnetic_order": "none"}, "notes_on_the_results": {"notes": ["The values leave out spin–orbit coupling, which takes the crystal's gap from 1.73 to 1.48 eV, and can move both band edges.", "Another cut of this face gives 0.6 J/m²."]}, "run_times": {"this_property": ["The learned potential PET-OMat, first guess at the structure, which DFT may not use (6 atoms): 9 s on 4 vCPUs (Intel Xeon).", "The learned potential PET-OMat, screening and relaxations of candidate slabs, 3 runs (at most 128 atoms): from 44 s (1 face) to 2.2 min (13 faces) on 16 vCPUs, summing to 4.0 min.", "r²SCAN+rVV10 relaxation in a fixed cell, 10 runs (cell with vacuum): from 22 s (24 atoms, 8 k-points, 4 steps) to 85 s (72 atoms, 4 k-points, 5 steps) on 16 vCPUs, summing to 8.8 min.", "r²SCAN+rVV10 single point, 13 runs (cell with vacuum): from 16 s (48 atoms, 2 k-points) to 66 s (72 atoms, 6 k-points) on 16 vCPUs, summing to 7.5 min.", "r²SCAN+rVV10 single point, 6 runs: from 5 s (6 atoms, 60 k-points) to 21 s (24 atoms, 6 k-points, cell with vacuum) on 4 vCPUs (AMD EPYC), summing to 65 s.", "r²SCAN+rVV10 single point with band energies, 5 runs (cell with vacuum): from 52 s (36 atoms, 10 k-points, bands at 18 k-points) to 2.9 min (72 atoms, 6 k-points, bands at 14 k-points) on 16 vCPUs, summing to 10 min.", "r²SCAN+rVV10 single point with band energies (6 atoms, 50 k-points, bands at 1 k-point): 4 s on 4 vCPUs (AMD EPYC).", "HSE06 single point with band energies (6 atoms, 50 k-points, bands at 1 k-point): 10 s on 16 vCPUs (AMD EPYC).", "HSE06 single point, 5 runs (cell with vacuum): from 44 s (24 atoms, 6 k-points) to 2.9 min (48 atoms, 4 k-points) on 16 vCPUs, summing to 7.2 min.", "Together these used 10 vCPU-hours.", "These runs were for 5 cuts of its faces together."]}}